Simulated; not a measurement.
{"formula": "Ti4AuSnC2", "space_group": "P-6m2", "property": "electric field gradients and quadrupole couplings", "method": {"name": "r²SCAN", "program": "dft", "known_error": "These runs use's own PAW data, which differ from the ground state's."}, "notes": ["The gradients are for atoms at rest. Vzz is the tensor's principal value of largest size. A coupling is the size of eQVzz/h, for the isotope's tabulated quadrupole moment Q (Stone, IAEA, INDC(NDS)-0833, 2021). A site's number counts its element's sites in the structure's order.", "Spin–orbit coupling is left out, which can move the gradients at and beside Au and Sn. In our tests it moved some heavy elements' by next to nothing, and Bi's in Bi₂Se₃ by over half."], "caution": "Some of these results are doubtful; see the notes after them.", "values": {"sites": {"Ti1": {"Vzz_1e21_V_per_m2": 2.27, "asymmetry": 0.0, "isotope": "49Ti", "quadrupole_coupling_size_MHz": 13.6, "highest_NQR_line_MHz": 2.91}, "Ti2": {"Vzz_1e21_V_per_m2": 1.96, "asymmetry": 0.0, "isotope": "49Ti", "quadrupole_coupling_size_MHz": 11.7, "highest_NQR_line_MHz": 2.5}, "Au": {"Vzz_1e21_V_per_m2": -38.5, "asymmetry": 0.0, "Vzz_axis": "along c", "isotope": "197Au", "quadrupole_coupling_size_MHz": 509, "highest_NQR_line_MHz": 254}, "Sn": {"Vzz_1e21_V_per_m2": -31.4, "asymmetry": 0.0}, "C": {"Vzz_1e21_V_per_m2": 0.13, "asymmetry": 0.0}}}, "structure": {"cell": {"a": 3.115, "c": 13.671}, "sites": [["Ti", "2g", 0, 0, 0.3289], ["Ti", "2h", "1/3", "2/3", 0.1624], ["Au", "1a", 0, 0, 0], ["Sn", "1d", "1/3", "2/3", 0.5], ["C", "2i", "2/3", "1/3", 0.246]], "relaxed_in": "r²SCAN", "starting_structure": "a calculated one from the Open Quantum Materials Database"}, "ground_state": {"method": "r²SCAN", "program": "dft", "energy_above_hull_meV_per_atom": 26, "magnetic_order": "none"}, "notes_on_the_results": {"notes": ["By Löwdin's projections in the DFT code, Au's d orbitals hold 9.62 electrons, and dxy + dx²−y² − (dxz + dyz)/2 − dz² is +0.06, with z along the axis of Vzz. These counts move charge from anions to cations, so they compare only between sites with like neighbours, and to about 0.03 electron. A positive imbalance makes Vzz more positive, but uneven p orbitals, which aren't counted, often outweigh it.", "The gradient at Au is less sure than the known error says. Those of linear gold(I) were 11 to 38% too small, and those of square-planar gold(III) up to 1.9 mm/s off, most of all where the measured one is near zero.", "At Ti1, Ti2, Sn and C, a coarser mesh of k-points may change the gradient by up to a quarter, or by 0.04 × 10²¹ V/m² where it is small."]}, "run_times": {"this_property": ["r²SCAN single point with electric field gradients (8 atoms, 4,056 k-points): 2.8 min on 4 vCPUs (Intel Xeon).", "r²SCAN single point with electric field gradients on a coarser k-mesh as a check (8 atoms, 2,000 k-points): 25 s on 4 vCPUs (Intel Xeon).", "r²SCAN single point (8 atoms, 1,024 k-points): 27 s on 4 vCPUs (AMD EPYC).", "Together these used 15 vCPU-minutes."]}}